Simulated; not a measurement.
{"formula": "Mg2Sn", "space_group": "Fm-3m", "property": "point defect", "of": {"defect": "C on Sn's site"}, "method": {"name": "DD-RSH-CAM supercell at one k-point, with the atoms held where r²SCAN left them after a search in PBEsol, and corrected for its size", "program": "VASP 6.6.1, with our DFT code for the band gap and the permittivities, and pydefect 0.10.1 for the correction"}, "notes": ["An electron that might trap itself beside it wasn't sought. Only the nearest neighbours are listed, so longer bonds may be left out.", "The values leave out spin–orbit coupling.", "The remaining notes are on the crystal's structure and ground state.", "With spin–orbit coupling a gap in r²SCAN is usually too narrow, so it needn't be nearer the real one than the gap without."], "caution": "The crystal's structure or ground state is in some doubt; see the notes after the results.", "structure": {"cell": {"a": 6.76}, "sites": [["Mg", "8c", 0.25, 0.25, 0.25], ["Sn", "4a", 0, 0, 0]], "relaxed_in": "r²SCAN", "starting_structure": "a measured one from the Crystallography Open Database"}, "values": {"host_band_gap_eV": 0.09, "stable_charges": [0], "transition_levels": []}, "ground_state": {"method": "r²SCAN", "program": "our DFT code", "energy_above_hull_meV_per_atom": 0, "magnetic_order": "none"}, "notes_on_the_results": {"notes": ["Charges from +2 to −2 were calculated, in a supercell of 48 atoms whose images lie 11.7 Å apart. There, at one mean-value k-point, away from Γ, VASP relaxed 14 defect structures with PBEsol, and then, with r²SCAN, the best at each charge that the defect held. A relaxation stops, often at its first step in the second functional, once it is predicted to gain under 4 meV more in the first or 8 meV in the second, and that gain is counted. One that runs out of steps may have up to 50 meV left. The size correction (after Kumagai and Oba) uses a static permittivity of 22.", "VASP then ran DD-RSH-CAM on one of the defect's structures and on the perfect cell, with the atoms held. Those are the states that were stable in r²SCAN or might become so, and the hybrid hasn't tested any other charge. The valence-band top is the perfect cell's highest level, moved by r²SCAN's step from its k-point to the true top, and the gap of 0.1 eV is DD-RSH-CAM's by our DFT code. DD-RSH-CAM's share of exact exchange falls from 100% at short range to 7% at long range, which is the inverse of the crystal's electronic permittivity, and is half way between at 0.4 Å.", "The defect is neutral at every Fermi level, with no level found in the gap. No positive state was found to be stable in the gap. No negative state was found to be stable in the gap.", "Counting from the valence-band top, the study from r²SCAN's energies, in HSE06's gap of 0.2 eV, has no level in the gap.", "At a charge of 0, it has 8 Mg at 2.57 to 2.64 Å, where Sn had 8 Mg at 2.93 Å.", "The remaining notes are on the crystal's structure and ground state.", "In r²SCAN, a gap as narrow as this crystal's is often half the real one, or less."], "on_the_method": {"known_error": "This sort of defect wasn't checked systematically, but donors' levels deeper than 0.1 eV were 0.4 eV from measured ones on average, and anion vacancies' 0.2 eV."}}, "run_times": {"this_property": ["Our DFT code, r²SCAN DFPT permittivity and Born charges with their ground state (3 atoms, 6×6×6 k-mesh, 11×11×11 k-mesh for the density and further k-points of its own for the field's response): 44 s on 4 vCPUs (Intel Xeon Platinum 8259CL).", "Our DFT code, RPA@r²SCAN dielectric matrix at one q-point with its ground state (3 atoms, 2×2×2 k-mesh, 693 empty bands, 150 eV screening cutoff): 9 s on 4 vCPUs (Intel Xeon).", "Our DFT code, DD-RSH-CAM single point (3 atoms, 6×6×6 k-mesh): 15 s on 16 vCPUs (Intel Xeon).", "Our DFT code, DD-RSH-CAM's screened stand-in single point with band energies (3 atoms, 6×6×6 k-mesh, bands at 2 k-points): 17 s on 16 vCPUs (Intel Xeon).", "Our DFT code, r²SCAN single point (3 atoms, 5×5×5 k-mesh): 3 s on 4 vCPUs (Intel Xeon 6975P-C).", "Our DFT code, HSE06 single point with band energies (3 atoms, 6×6×6 k-mesh, bands at 2 k-points): 15 s on 16 vCPUs (Intel Xeon).", "Our DFT code, r²SCAN single point with band energies (3 atoms, 6×6×6 k-mesh, bands at 4 k-points): 3 s on 4 vCPUs (AMD EPYC).", "Our DFT code, r²SCAN DFPT Γ-point phonons, permittivity and Born charges with their ground state (3 atoms, 6×6×6 k-mesh, 9×9×9 k-mesh for the density and further k-points of its own for the field's response): 38 s on 4 vCPUs (AMD EPYC).", "pydefect, finite-size charge corrections, 11 runs: 2 to 3 s each on 4 vCPUs (AMD EPYC), summing to 25 s.", "Its runs, timed or not, include those on the perfect crystal, and the semilocal search for the defect's structures."]}}